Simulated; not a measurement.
{"material": "Ir(111) on Cu₂O(111) (cuprite structure)", "family": "metal films on oxides and halides", "design": {"metal": "Ir(111)", "substrate": "Cu2O(111)"}, "interface": "Ir(111) on Cu₂O(111) (cuprite structure)", "metal_structure": "fcc", "model": "A clean film on a clean face, at 0 K. It is strained to a common cell with at least six of its atoms to a layer, and never to a smaller one or a multiple of that, even where the two lattices match, so it usually meets the face at many different sites. The work of adhesion is the work to part them, or twice the metal's surface energy if that is less. The contact angle follows from it by the Young–Dupré equation.", "method": "r²SCAN+rVV10 with PAW at 450 eV, in the DFT code. The learned potential PET-MAD searched for the face's reconstruction and the film's placing, and DFT relaxed the lowest that it found, with the ceramic's lower half held and the film's outer layers rigid. There is no dipole correction. Each material's crystal and surface energy, and an insulator's band edges, were calculated once beforehand, and aren't among this design's timed runs.", "check_against_measurements": {"summary": "The work of adhesion was compared with published wetting, mostly read at second hand (Harding 1970, Ogino 1973, Li 1992, Gladkikh 2015, and others). Nearly all is of liquid drops, whose works were divided by 0.78, the median ratio of the liquids' measured tensions to the calculated surface energies. On 46 pairs, changes were 0.73 J/m² off, against 0.84 for predicting none, but changes of substrate alone were no better than predicting none, and Fe, Co and Ni on silica came out about 1 J/m² too low. So the least change is supported only for a change of metal. A single contact angle, fitted to all pairs, does better, at 0.60. Pairs that reacted in the laboratory were left out, though some are allowed here, such as Ti on MgO. The angle was not scored, and the height and the barrier are unchecked. Three pairs that were found later, on Y₂O₃ and BaTiO₃, were missed by 0.4 to 0.6 J/m², and leave those figures nearly as they are. Only 16 of the listed crystals were compared, so the rest are unchecked, as are films of Sb, Bi and compounds.", "properties": {"work of adhesion": {"bar": "missed, with an error in a change of 0.73 J/m² where at most 0.45 was allowed, and 73% of signs right where 80% were needed", "least_change_taken_as_resolved": "0.8 J/m²"}}, "failed": {"a work of adhesion's change between two substrates": "an error in a change of 0.68 J/m², against a bar of 0.45 and 0.60 for predicting no change"}}, "known_limit": "The work to part is the strained film's, while the metal's surface energy is the unstrained one. The contact angle, the cap on the work of adhesion and any interface energy therefore mix the two, and may be biased where the strain changes the film's area by over 5%, as it does in this cell. The size of that bias wasn't calculated.", "work_of_adhesion_J_per_m2": 2.27, "work_to_part_J_per_m2": 2.27, "work_to_part_before_sides_relax_J_per_m2": 3.13, "work_to_part_by_PET_MAD_J_per_m2": 1.92, "given_back_as_sides_relax_J_per_m2": {"film": 0.03, "ceramic": 0.83}, "contact_angle_degrees": 103, "metal_surface_energy_J_per_m2": 2.91, "ceramic_surface_energy_mean_of_both_faces_J_per_m2": 1.05, "first_layer_above_highest_ceramic_atom_angstrom": 1.99, "first_layer_to_nearest_ceramic_atom": {"Ir–O": {"least_angstrom": 2.14, "mean_angstrom": 3.32, "film_atoms": 16, "film_atoms_near_the_least": 1, "near_means_within_angstrom": 0.35}, "Ir–Cu": {"least_angstrom": 2.44, "mean_angstrom": 2.61, "film_atoms": 16, "film_atoms_near_the_least": 15, "near_means_within_angstrom": 0.35}}, "in_the_top_angstrom_of_a_cell_of_the_bare_face": "1 O and 4 Cu", "area_angstrom2": 92.9, "film_principal_strains": [-0.0449, -0.0449], "angle_as_laid_between_film_shortest_in_plane_bond_and_face_shortest_repeat_degrees": 30.0, "k_mesh": [3, 3, 1], "electron_barrier_with_HSE06_edges_eV": 1.19, "ceramic_HSE06_gap_on_its_mesh_eV": 2.07, "barrier_range_over_the_middle_atoms_eV": 0.55, "barrier_definition": "The bulk's HSE06 conduction edge, lined up on the electrostatic potential at the slab's middle atoms, less the slab's r²SCAN+rVV10 Fermi level. The range is the span of those atoms' line-ups. That span is between single sites of a thin, relaxed slab, and isn't the mean's error. In 173 test designs the innermost atoms alone moved the mean by at most about 0.25 eV.", "bulk_HSE06_and_r2SCAN_edges_seconds_on_16_CPUs": 8, "structure_relaxed_by_PET_MAD": {"cell_angstrom": [[8.971, 5.179, 0.0], [-8.971, 5.179, 0.0], [0.0, 0.0, 28.17]], "elements": ["O", "O", "O", "Cu", "Cu", "Cu", "Cu", "Cu", "Cu", "Cu", "Cu", "Cu", "Cu", "Cu", "Cu", "O", "O", "O", "O", "O", "O", "Cu", "Cu", "Cu", "Cu", "Cu", "Cu", "Cu", "Cu", "Cu", "Cu", "Cu", "Cu", "O", "O", "O", "O", "O", "O", "Cu", "Cu", "Cu", "Cu", "Cu", "Cu", "Cu", "Cu", "Cu", "Cu", "Cu", "Cu", "O", "O", "O", "O", "O", "O", "Cu", "Cu", "Cu", "Cu", "Cu", "Cu", "Cu", "Cu", "Cu", "Cu", "Cu", "Cu", "O", "O", "O", "Ir", "Ir", "Ir", "Ir", "Ir", "Ir", "Ir", "Ir", "Ir", "Ir", "Ir", "Ir", "Ir", "Ir", "Ir", "Ir", "Ir", "Ir", "Ir", "Ir", "Ir", "Ir", "Ir", "Ir", "Ir", "Ir", "Ir", "Ir", "Ir", "Ir", "Ir", "Ir", "Ir", "Ir", "Ir", "Ir", "Ir", "Ir", "Ir", "Ir", "Ir", "Ir", "Ir", "Ir", "Ir", "Ir", "Ir", "Ir", "Ir", "Ir", "Ir", "Ir", "Ir", "Ir", "Ir", "Ir", "Ir", "Ir", "Ir", "Ir", "Ir", "Ir", "Ir", "Ir"], "positions_angstrom": [[-2.546, 5.028, 5.5], [-8.527, 5.028, 5.5], [3.434, 5.028, 5.5], [-4.913, 3.242, 6.388], [-1.922, 8.421, 6.388], [1.068, 3.242, 6.388], [-1.171, 5.974, 6.198], [-7.151, 5.974, 6.198], [4.81, 5.974, 6.198], [0.428, 8.524, 6.139], [3.418, 3.344, 6.139], [-2.562, 3.344, 6.139], [1.93, 5.77, 6.181], [-4.051, 5.77, 6.181], [7.91, 5.77, 6.181], [0.435, 6.758, 6.677], [-5.546, 6.758, 6.677], [-2.556, 1.579, 6.677], [2.968, 8.63, 7.92], [5.958, 3.451, 7.92], [-0.022, 3.451, 7.92], [0.164, 6.842, 8.526], [-5.816, 6.842, 8.526], [-2.826, 1.663, 8.526], [-4.536, 4.311, 8.654], [7.426, 4.311, 8.654], [1.445, 4.311, 8.654], [3.017, 6.925, 8.591], [-2.964, 6.925, 8.591], [0.027, 1.746, 8.591], [-7.46, 4.321, 8.583], [4.501, 4.321, 8.583], [-1.48, 4.321, 8.583], [-2.99, 5.179, 9.154], [0.0, 0.0, 9.154], [2.99, 5.179, 9.154], [-0.026, 6.94, 10.324], [2.904, 1.734, 10.316], [-3.032, 1.767, 10.375], [-2.999, 5.14, 10.985], [9.034, 5.268, 10.986], [2.9, 5.27, 10.978], [1.48, 7.822, 11.012], [-4.54, 7.785, 10.964], [-1.527, 2.628, 11.07], [-0.033, 5.189, 10.964], [-6.031, 5.168, 10.976], [5.933, 5.193, 10.998], [-1.563, 7.803, 10.942], [1.399, 2.637, 10.968], [4.423, 7.807, 11.06], [-6.024, 3.5, 11.79], [-3.049, 8.655, 11.672], [-0.045, 3.514, 11.76], [-3.012, 5.138, 12.802], [9.12, 5.342, 12.8], [2.761, 5.332, 12.78], [2.963, 9.024, 13.728], [5.929, 3.267, 13.595], [-0.151, 3.81, 13.701], [-1.534, 6.208, 13.325], [1.654, 1.153, 13.263], [4.298, 6.152, 13.356], [-0.306, 9.023, 13.947], [3.234, 3.836, 13.917], [-3.009, 3.421, 13.402], [1.257, 6.305, 13.282], [-4.518, 6.17, 13.298], [7.585, 6.175, 13.375], [-0.164, 7.414, 13.002], [3.106, 2.221, 12.979], [5.932, 6.822, 13.876], [-3.055, 6.642, 15.5], [3.684, 2.709, 16.045], [-5.282, 5.32, 15.84], [1.426, 4.017, 15.77], [1.433, 1.43, 15.959], [1.438, 9.192, 15.899], [-0.818, 5.317, 15.872], [-0.797, 2.724, 15.975], [8.166, 5.318, 15.96], [-0.828, 7.875, 16.048], [-3.058, 4.057, 16.002], [5.919, 6.618, 15.957], [5.914, 4.009, 15.992], [3.668, 7.908, 15.974], [3.672, 5.315, 15.957], [1.432, 6.6, 15.969], [-2.302, 7.901, 18.24], [4.43, 4.015, 18.225], [-4.533, 6.598, 18.213], [2.186, 5.312, 18.21], [2.185, 2.722, 18.222], [-6.781, 5.311, 18.19], [-0.059, 6.6, 18.22], [-0.05, 4.021, 18.205], [-0.052, 1.432, 18.219], [-0.053, 9.202, 18.22], [-2.299, 5.323, 18.202], [-2.294, 2.728, 18.216], [6.67, 5.322, 18.205], [-4.539, 4.027, 18.214], [4.433, 6.611, 18.204], [2.188, 7.904, 18.221], [7.422, 4.018, 20.456], [5.179, 5.313, 20.456], [5.179, 2.724, 20.456], [2.936, 6.608, 20.456], [2.936, 4.018, 20.456], [2.936, 1.429, 20.456], [0.694, 7.903, 20.456], [0.694, 5.313, 20.456], [0.694, 2.724, 20.456], [0.694, 0.134, 20.456], [-1.549, 6.608, 20.456], [-1.549, 4.018, 20.456], [-1.549, 1.429, 20.456], [-3.792, 5.313, 20.456], [-3.792, 2.724, 20.456], [-6.035, 4.018, 20.456], [-3.044, 6.608, 22.67], [3.684, 2.724, 22.67], [-5.287, 5.313, 22.67], [1.441, 4.018, 22.67], [1.441, 1.429, 22.67], [1.441, 9.198, 22.67], [-0.802, 5.313, 22.67], [-0.802, 2.724, 22.67], [8.169, 5.313, 22.67], [-0.802, 7.903, 22.67], [-3.044, 4.018, 22.67], [5.926, 6.608, 22.67], [5.926, 4.018, 22.67], [3.684, 7.903, 22.67], [3.684, 5.313, 22.67], [1.441, 6.608, 22.67]]}, "structure_relaxed_by_DFT": {"cell_angstrom": [[8.971, 5.179, 0.0], [-8.971, 5.179, 0.0], [0.0, 0.0, 28.17]], "elements": ["O", "O", "O", "Cu", "Cu", "Cu", "Cu", "Cu", "Cu", "Cu", "Cu", "Cu", "Cu", "Cu", "Cu", "O", "O", "O", "O", "O", "O", "Cu", "Cu", "Cu", "Cu", "Cu", "Cu", "Cu", "Cu", "Cu", "Cu", "Cu", "Cu", "O", "O", "O", "O", "O", "O", "Cu", "Cu", "Cu", "Cu", "Cu", "Cu", "Cu", "Cu", "Cu", "Cu", "Cu", "Cu", "O", "O", "O", "O", "O", "O", "Cu", "Cu", "Cu", "Cu", "Cu", "Cu", "Cu", "Cu", "Cu", "Cu", "Cu", "Cu", "O", "O", "O", "Ir", "Ir", "Ir", "Ir", "Ir", "Ir", "Ir", "Ir", "Ir", "Ir", "Ir", "Ir", "Ir", "Ir", "Ir", "Ir", "Ir", "Ir", "Ir", "Ir", "Ir", "Ir", "Ir", "Ir", "Ir", "Ir", "Ir", "Ir", "Ir", "Ir", "Ir", "Ir", "Ir", "Ir", "Ir", "Ir", "Ir", "Ir", "Ir", "Ir", "Ir", "Ir", "Ir", "Ir", "Ir", "Ir", "Ir", "Ir", "Ir", "Ir", "Ir", "Ir", "Ir", "Ir", "Ir", "Ir", "Ir", "Ir", "Ir", "Ir", "Ir", "Ir", "Ir", "Ir"], "positions_angstrom": [[-2.546, 5.028, 5.5], [-8.527, 5.028, 5.5], [3.434, 5.028, 5.5], [-4.913, 3.242, 6.388], [-1.922, 8.421, 6.388], [1.068, 3.242, 6.388], [-1.171, 5.974, 6.198], [-7.151, 5.974, 6.198], [4.81, 5.974, 6.198], [0.428, 8.524, 6.139], [3.418, 3.344, 6.139], [-2.562, 3.344, 6.139], [1.93, 5.77, 6.181], [-4.051, 5.77, 6.181], [7.91, 5.77, 6.181], [0.435, 6.758, 6.677], [-5.546, 6.758, 6.677], [-2.556, 1.579, 6.677], [2.968, 8.63, 7.92], [5.958, 3.451, 7.92], [-0.022, 3.451, 7.92], [0.164, 6.842, 8.526], [-5.816, 6.842, 8.526], [-2.826, 1.663, 8.526], [-4.536, 4.311, 8.654], [7.426, 4.311, 8.654], [1.445, 4.311, 8.654], [3.017, 6.925, 8.591], [-2.964, 6.925, 8.591], [0.027, 1.746, 8.591], [-7.46, 4.321, 8.583], [4.501, 4.321, 8.583], [-1.48, 4.321, 8.583], [-2.99, 5.179, 9.154], [0.0, 0.0, 9.154], [2.99, 5.179, 9.154], [-0.03, 6.954, 10.311], [2.888, 1.755, 10.306], [-3.033, 1.748, 10.378], [-3.0, 5.153, 10.983], [9.064, 5.301, 10.973], [2.847, 5.296, 10.972], [1.487, 7.864, 10.959], [-4.583, 7.822, 11.011], [-1.541, 2.638, 11.075], [-0.038, 5.205, 10.964], [-6.034, 5.188, 10.971], [5.929, 5.178, 11.031], [-1.53, 7.835, 11.011], [1.385, 2.683, 10.94], [4.433, 7.813, 11.058], [-6.018, 3.514, 11.778], [-3.06, 8.648, 11.735], [-0.059, 3.532, 11.77], [-3.008, 5.127, 12.791], [9.211, 5.437, 12.77], [2.634, 5.417, 12.764], [2.978, 9.116, 13.689], [5.885, 3.152, 13.639], [-0.096, 3.945, 13.675], [-1.6, 6.229, 13.521], [1.761, 1.245, 13.178], [4.215, 6.184, 13.332], [-0.266, 9.089, 13.856], [3.091, 3.885, 13.865], [-3.026, 3.388, 13.331], [1.127, 6.43, 13.168], [-4.473, 6.162, 13.463], [7.64, 6.221, 13.342], [-0.335, 7.501, 12.858], [3.245, 2.29, 12.874], [5.918, 6.769, 13.74], [-3.044, 6.618, 15.78], [3.69, 2.712, 15.92], [-5.287, 5.306, 15.822], [1.428, 4.012, 15.85], [1.444, 1.424, 15.833], [1.445, 9.19, 15.84], [-0.794, 5.297, 15.832], [-0.794, 2.71, 15.842], [8.175, 5.314, 15.881], [-0.807, 7.888, 15.914], [-3.047, 4.018, 15.882], [5.928, 6.604, 15.87], [5.926, 4.028, 15.914], [3.682, 7.89, 15.852], [3.684, 5.313, 15.871], [1.442, 6.604, 15.83], [-2.295, 7.895, 18.121], [4.436, 4.014, 18.126], [-4.534, 6.591, 18.092], [2.188, 5.31, 18.106], [2.192, 2.717, 18.112], [-6.779, 5.307, 18.098], [-0.054, 6.597, 18.107], [-0.05, 4.015, 18.114], [-0.049, 1.429, 18.106], [-0.046, 9.192, 18.107], [-2.293, 5.312, 18.095], [-2.29, 2.724, 18.103], [6.679, 5.316, 18.107], [-4.537, 4.011, 18.104], [4.431, 6.609, 18.097], [2.189, 7.897, 18.11], [7.424, 4.012, 20.371], [5.182, 5.306, 20.371], [5.182, 2.717, 20.371], [2.939, 6.601, 20.371], [2.939, 4.012, 20.371], [2.939, 1.422, 20.371], [0.696, 7.896, 20.371], [0.696, 5.306, 20.371], [0.696, 2.717, 20.371], [0.696, 0.127, 20.371], [-1.546, 6.601, 20.371], [-1.546, 4.012, 20.371], [-1.546, 1.422, 20.371], [-3.789, 5.306, 20.371], [-3.789, 2.717, 20.371], [-6.032, 4.012, 20.371], [-3.042, 6.601, 22.585], [3.687, 2.717, 22.585], [-5.284, 5.306, 22.585], [1.444, 4.012, 22.585], [1.444, 1.422, 22.585], [1.444, 9.191, 22.585], [-0.799, 5.306, 22.585], [-0.799, 2.717, 22.585], [8.172, 5.306, 22.585], [-0.799, 7.896, 22.585], [-3.042, 4.012, 22.585], [5.929, 6.601, 22.585], [5.929, 4.012, 22.585], [3.687, 7.896, 22.585], [3.687, 5.306, 22.585], [1.444, 6.601, 22.585]]}, "notes_on_the_results": {"warnings": ["The ceramic itself would cleave for less than the work of adhesion, at 2.10 J/m²."]}, "run_times": ["search of a film's placings with PET-MAD (136 atoms): 122 s on 16 vCPUs (Intel Xeon).", "r²SCAN+rVV10 relaxation of a slab, 6 runs (64 to 136 atoms): 47 to 1,413 s each on 16 vCPUs (AMD EPYC).", "r²SCAN+rVV10 levels of a slab (136 atoms): 366 s on 16 vCPUs (Intel Xeon)."]}